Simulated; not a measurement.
{"formula": "Cu3NiF6", "space_group": "P-1", "property": "lattice thermal conductivity", "of": {"temperature_K": 600}, "method": {"name": "the phonons' Boltzmann equation by relaxation times, with three-phonon and isotope scattering but none by electrons or spins, and wave-like tunnelling between branches, on forces from r²SCAN+U", "program": "The DFT code and phono3py 4.13, with our own scripts for the force constants", "known_error": "In our tests near 300 K, some in PBEsol, crystals that were too anharmonic for this method or had imaginary modes came out at 0.3 to 4 times the measured value."}, "notes": ["The crystal is taken as perfectly ordered, and any mixing of its elements on one kind of site, as in a solid solution, would usually lower the conductivity, and greatly if their masses differ widely.", "An element's sites are numbered in the order in which the structure lists them.", "The supercells' electrons are smeared by 0.2 eV, which weakens any anomaly that comes from the Fermi surface.", "Wavevectors q are in the reciprocal axes of the conventional cell.", "The remaining notes are on the crystal's structure and ground state.", "r²SCAN+U can choose the wrong magnetic order, or give one to a crystal that really has none."], "caution": "Some of these results are doubtful; see the notes after them.", "values": {"conductivity_W_per_m_K": null}, "structure": {"cell": {"a": 4.465, "b": 5.649, "c": 5.936, "alpha": 112.75, "beta": 99.4, "gamma": 89.95}, "sites": [["Cu", "1a", 0, 0, 0], ["Cu", "1c", 0, 0.5, 0], ["Cu", "1f", 0.5, 0, 0.5], ["Ni", "1g", 0, 0.5, 0.5], ["F", "2i", 0.2054, 0.1709, 0.3268], ["F", "2i", 0.2272, 0.6964, 0.3529], ["F", "2i", 0.2681, 0.6018, 0.828]], "relaxed_in": "r²SCAN+U (U = 2.4 eV on Ni)", "starting_structure": "a calculated one from the Alexandria database"}, "ground_state": {"method": "r²SCAN+U", "program": "dft", "energy_above_hull_meV_per_atom": 183, "magnetic_order": "antiferromagnetic", "kind_of_order_is_decided_in_this_method": false}, "notes_on_the_results": {"notes": ["The conductivity isn't settled, since the fitted force constants give imaginary phonons, among them one of 9i cm⁻¹ at q = (0, 0, 1/2) (in the Brillouin zone of P-1), with 67% of its kinetic energy on Cu (60% on Cu1) and 33% on F (16% on F1 and 14% on F2), which may be the fit's error or a real instability.", "With the imaginary modes simply left out, phono3py gives 1.0 W/(m K) at 600 K, as a mean over directions, with principal values from 0.65 to 1.4. That is by relaxation times and tunnelling, and without four-phonon scattering. It may be far off, and counts as no value. In our test in DFT, five real crystals with modes of up to 110i cm⁻¹ came out at 0.3 to 1.9 times their measured conductivities.", "The forces are those of the antiferromagnetic state that was calculated, at 0 K. Heat that the spins carry is left out, and so is their scattering of phonons. That scattering would lower the lattice's part, above all where the spins are disordered. In r²SCAN+U the crystal has no gap, or one of under 0.1 eV. Heat that electrons carry, which is most of a good metal's, is left out, and so is their scattering of phonons. In our test, InAs, InSb and black phosphorus, whose calculated gaps are under 0.1 eV, came within 13% of their measured conductivities. Cu, TiC and θ-TaN came within 15% of the lattice's part in published calculations that have that scattering, but W was 4 times as high. Al was about 2 to 3.5 times as high as published even without it. TiN, HfN, TaC and NbC, which were checked for their high values, were 4 to 9 times as high as published lattice parts.", "In its harmonic spectrum, by frozen waves, a mode at Γ or on the zone's boundary is too soft, beside the calculation's noise, to be sure of its frequency or that it's real.", "The remaining notes are on the crystal's structure and ground state.", "The magnetic order is undecided, since the lowest states are too close to rank with confidence.", "The crystal comes out as a metal with its U, which suits insulators: a U favours moments, and an order of charges or orbitals that would open a gap can be missed."]}, "run_times": {"this_property": ["Drawing of randomly displaced supercells: 2 s on 4 vCPUs (AMD EPYC).", "r²SCAN+U single point, 74 runs (spin-polarised): from 82 s (60 atoms, 24 k-points) to 12 min (100 atoms, 30 k-points) on 16 vCPUs, summing to 4.7 h.", "phono3py, harmonic phonons, after a fit of force constants to given forces (10 atoms, 891 q-points): 2.5 min on 16 vCPUs (AMD EPYC).", "phono3py, phonon Boltzmann transport by relaxation times with three-phonon scattering, after a fit of force constants to given forces (10 atoms, 891 q-points): 7.3 min on 16 vCPUs (AMD EPYC).", "Together these used 78 vCPU-hours."]}}